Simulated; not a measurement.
{"film": "amorphous In–Zn oxide (In:Zn = 1:2)", "defect": "an oxygen vacancy", "method": "Plane-wave PAW DFT in VASP 6.6.1, with the potentials In_d, Ga_d_GW, Zn, O and H, at 450 eV, in a periodic amorphous cell of about 72 metal atoms, made self-consistent at the one k-point (¼, ¼, ¼). Each run begins with a rough one in PBEsol, which in a charged cell gives a BRMIX warning, as it starts from neutral atoms. Every run is a single point at a structure that r²SCAN relaxed in our DFT code, in a cell that a learned potential had quenched. A defect's structure is a minimum from a search about one site. It needn't be the lowest there, nor its charge the stable one. The cell has one defect for about 100 O, and a uniform background cancels any charge. Its O are matched to the perfect film's by the least movement, which also names any vacant site, and a distance from the defect is from the nearest of that site and its H. r²SCAN and LAK are meta-GGAs, and HSE06 is a screened hybrid. A quadrupole coupling, as NMR sees it, is C_Q = eQV_zz/h, where V_zz is the largest principal value in size of the electric field gradient at the nucleus, with the atoms at rest and no spin. η is that tensor's asymmetry, from 0 to 1, and near 1 the sign of C_Q means little. Q is 2.85783 for ²H, −25.58 for ¹⁷O, 772 for ¹¹⁵In, 107 for ⁷¹Ga and 122 for ⁶⁷Zn, in mb (Pyykkö, Mol. Phys. 116, 1328, 2018), the last good to 8%. The cores are frozen, so their polarisation is left out. The atoms described are any H, any hydroxyl's O, the nearest metal to any H on metal and, where electrons are trapped, the nearby metal or pair of metals whose spheres gain most s electrons in r²SCAN. Beside an H, those must also match the metals that hold the electrons in our DFT code. If that leaves no O or no metal, the most changed one is added, which is that within 4 Å whose 1s level the defect moves most, up or down. In, Ga and Zn count as bonded to O within 2.65, 2.35 and 2.5 Å, and to H within 2.45, 2.2 and 2.25, and H to O within 1.3.", "film's_making": "The film is modelled by 7 cubic, periodic and stoichiometric cells of 156 atoms, with no surface and no hydrogen of their own. A learned potential cooled each from a melt, at 10 K/ps from 1,900 to 700 K, at no pressure. 1 more of this film's cells was dropped for beginning to crystallise. r²SCAN relaxed the cells to zero pressure, though a cube keeps a shear stress of about 1 GPa, and aged them: it put a vacancy (neutral, and +2) or a proton at each O, or a hydride beside each metal atom, relaxed, undid that and relaxed again, and kept any form that was over 0.04 eV lower with no O–O or metal–metal bond. A wider search can still find lower ones. A sputtered or ALD film isn't made so, and its structure may differ.", "known_errors": "Against PySCF's r²SCAN with all electrons in 11 small molecules, the gradients at In, Ga and Zn were on average 10 to 12% too small with the usual potentials, and 2 to 4% with semicore ones, which free the next s and p shells. With either they were about 4% too small at O, and 3% too large at H. In four cells of amorphous InGaZnO₄, semicore potentials raised In's by 10%, Ga's by 9% and Zn's by 4%. No value here is corrected for that. In five defects' cells with the usual potentials, a cutoff of 600 eV or four k-points moved an element's in r²SCAN by under 1% on average. No larger cell was tried, and no second code has repeated a film.", "lab_check": "Against seven measured couplings of Zn, Ga and O in crystalline oxides and hydroxides, r²SCAN's median miss was 20%, which misses our bar of 15%, LAK's 20% and HSE06's 18%. r²SCAN's were 20 to 26% too small at three Ga, 43% at the one Zn, and up to 17% too large at three O. With semicore potentials, which we tried afterwards, its median miss was 18%. We found none at In or H, or in a film.", "series": "Quadrupole couplings: oxygen vacancies in amorphous In–Zn oxide (In:Zn = 1:2)", "cell": {"name": "cell 3, site 97", "atoms_with_no_defect": "In24 Zn48 O84", "side_Å": 12.44, "film's_density_g/cm³": 6.17}, "charge": "0", "metals_about_the_vacant_site_in_the_perfect_film": "In2Zn2", "atoms_within_4_Å_of_the_defect_or_described_below,_by_their_numbers_in_this_cell,_xyz_in_Å": "the vacant site: 0.00 0.00 0.00; Zn 59: -0.66 -0.94 1.77; O 128: -0.97 -1.92 0.15; Zn 28: -1.55 -0.89 -1.33; O 118: -2.15 0.56 -0.22; In 21: -0.84 1.94 -0.86; O 139: 1.38 -1.33 1.67; In 12: 2.57 -0.38 0.13; O 119: -0.56 0.50 -2.72; O 103: -0.29 2.88 1.00; O 78: 1.12 2.48 -1.54; O 73: 2.10 -2.14 -0.96; Zn 42: 1.33 0.90 -2.83; O 115: -1.48 0.63 2.83; O 121: 2.80 1.55 0.99; O 148: 2.86 0.36 -1.83; Zn 55: 1.56 -3.06 0.73; In 11: 1.77 3.38 0.46; Zn 24: -0.71 2.48 2.90", "about_this_form": ["In r²SCAN this form's highest filled level lies 0.3 to 0.7 eV under the conduction edge. ", "The perfect film here is a lower form of the cell, to which the search for this defect led.", "Zn 28 gains under 0.2 e of Bader charge in our DFT code's r²SCAN, or a tenth of the two trapped electrons, so it isn't counted as sharing them."], "nuclei": [{"nucleus": "¹⁷O of atom 128", "is": "the most changed O within 4 Å", "neighbours_(and_how_many_O_each_metal_has)": "Zn at 1.90 Å (4 O), Zn at 1.91 Å (4 O), Zn at 1.92 Å (4 O)", "from_the_defect_Å": 2.16, "in_the_perfect_film": "Zn at 1.98 Å (5 O), Zn at 1.98 Å (4 O), In at 2.14 Å (5 O), In at 2.17 Å (5 O)", "moved_from_there_Å": 1.64, "in_the_perfect_film_in_r²SCAN": {"C_Q_MHz": 2.82, "η": 0.54}, "C_Q_MHz": {"r²SCAN": 4.62, "LAK": 4.31, "HSE06": 4.81}, "η": {"r²SCAN": 0.21, "LAK": 0.22, "HSE06": 0.21}}, {"nucleus": "⁶⁷Zn of atom 28", "is": "a metal that gains s electrons but holds little of the trapped ones", "neighbours": "O at 1.90, 1.93, 1.96 and 2.20 Å; nearest metal Zn at 2.92 Å", "from_the_defect_Å": 2.23, "in_the_perfect_film": "O at 1.95, 1.98, 2.10, 2.14 and 2.21 Å; nearest metal Zn at 2.82 Å", "moved_from_there_Å": 0.48, "s_electrons_gained_in_r²SCAN": 0.04, "in_the_perfect_film_in_r²SCAN": {"C_Q_MHz": -23.3, "η": 0.68}, "C_Q_MHz": {"r²SCAN": 32.6, "LAK": 33.1, "HSE06": 33.3}, "η": {"r²SCAN": 0.25, "LAK": 0.25, "HSE06": 0.27}}], "other_atoms_within_4_Å": {"columns": "the atom (and its neighbours), its distance from the defect in Å, C_Q in MHz in the perfect film in r²SCAN, the same here in r²SCAN, LAK and HSE06, and η here in r²SCAN", "rows": ["Zn 59 (4 O) 2.11 45.4 -23.7 -24.1 -24.8 0.93", "O 118 (InZn2, was In2Zn2) 2.23 1.76 -4.29 -4.04 -4.53 0.66", "In 21 (5 O) 2.29 273 -275 -273 -294 0.38", "O 139 (In2Zn2) 2.54 2.56 2.85 2.82 -3.00 0.97", "In 12 (5 O, was 6 O) 2.61 172 220 217 232 0.29", "O 119 (InZn4, was Zn4) 2.82 4.27 2.33 2.19 2.45 0.90", "O 103 (In2Zn2) 3.06 1.98 -1.67 -1.59 -1.74 0.77", "O 78 (In3Zn, was In3Zn2) 3.13 1.26 -1.47 -1.47 -1.47 0.49", "O 73 (In2Zn2, was In2Zn3) 3.14 2.77 -2.87 -2.64 -3.08 0.96", "Zn 42 (4 O) 3.26 -24.7 28.7 29.3 29.2 0.64", "O 115 (In2Zn2) 3.26 -1.13 1.05 1.03 1.05 0.18", "O 121 (In2Zn2) 3.35 2.49 2.86 2.64 3.09 0.86", "O 148 (InZn3) 3.42 1.32 1.58 1.45 1.66 0.72", "Zn 55 (4 O) 3.51 -16.8 -18.5 -18.8 -19.3 0.36", "In 11 (6 O) 3.84 183 133 133 141 0.85", "Zn 24 (4 O) 3.88 -11.3 -8.4 -8.6 -8.7 0.91"]}, "run_times": ["r²SCAN ground state, with core levels and field gradients, in VASP, 2 runs (155 to 156 atoms): 456 to 578 s each on 16 vCPUs (Intel Xeon).", "LAK ground state, with core levels and field gradients, in VASP (155 atoms): 837 s on 16 vCPUs (Intel Xeon).", "HSE06 ground state, with core levels and field gradients, in VASP (155 atoms): 1,640 s on 16 vCPUs (Intel Xeon)."]}